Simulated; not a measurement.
{"formula": "InGeO3", "space_group": "P-31m", "property": "large polarons", "method": {"name": "r²SCAN, by Fröhlich's model and Feynman's solution of it, from the band masses, the Born charges and the vibrations at Γ", "program": "dft", "known_error": "In our tests on six simple semiconductors and halides, the electrons' coupling lay within 20% of the value that follows from measurements in five (listed by Devreese, arXiv:cond-mat/0004497) and was half of it in CuCl (whose measured phonon we took from memory), and holes, edges of d or f bands and compounds of Pb, Bi or Po weren't tested."}, "notes": ["Spin–orbit coupling is left out. Where an edge is made of the levels of In, other than s levels, it can change that carrier's mass severalfold, and the other values change with the mass.", "Masses are in electron masses, at the polar phonons' energy from each band edge, and α is the Fröhlich coupling. The model leaves out short-range forces, which can trap a carrier whatever its α.", "Here k is in the reciprocal vectors of the cell that is given.", "The remaining notes are on the crystal's structure and ground state.", "The gap of an oxide of Zn, Cd, In or tetravalent Sn in r²SCAN is often half the real one."], "structure": {"cell": {"a": 5.316, "c": 5.959}, "sites": [["In", "2c", "1/3", "2/3", 0], ["Ge", "2e", 0, 0, 0.2967], ["O", "6k", 0.317, 0, 0.1973]], "relaxed_in": "r²SCAN", "starting_structure": "a calculated one from the Alexandria database"}, "values": {"electron_frohlich_coupling": 1.1, "electron_polaron_binding_meV": 73, "electron_polaron_mass_m_e": 0.31, "hole_frohlich_coupling": 2.11, "hole_polaron_binding_meV": 142, "hole_polaron_mass_m_e": 1.4, "mean_longitudinal_polar_phonon_meV": 65}, "ground_state": {"method": "r²SCAN", "program": "dft", "energy_above_hull_meV_per_atom": 82, "magnetic_order": "none"}, "notes_on_the_results": {"notes": ["ε∞ is 3.84 and ε₀ is 8.77, and 1/ε∞ − 1/ε₀, as a mean over directions, is 0.146. The longitudinal polar modes that screen most lie between 30 and 94 meV. One mean stands for them only roughly.", "Electrons, at A: the conductivity mass is 0.26, and α uses ⟨√m⟩² = 0.26. Summed over the polar modes, α is 1.10, and with a mean phonon of 65 meV the length √(ħ/2mω) is 15.0 Å. The polaron is bound by 72.8 meV, and its mass is 0.31.", "Holes, at a point near k = (0.65, −0.31, 0.31): the conductivity mass is 0.84, and α uses ⟨√m⟩² = 0.97. Summed over the polar modes, α is 2.11, and with a mean phonon of 66 meV the length √(ħ/2mω) is 7.8 Å. The polaron is bound by 142 meV, and its mass is 1.4. With the band's anisotropy, the coupling is taken to add to the polaron's mass as α = 2.53 would in a round band. By direction and band, the masses run from about 0.42 to 1.7 or more, so one mass stands for them only roughly."]}, "run_times": {"this_property": ["r²SCAN DFPT Γ-point phonons, permittivity and Born charges with their ground state (10 atoms, 5×5×5 k-mesh, further k-points of its own for the field's response): 1.7 min on 4 vCPUs (Intel Xeon 6975P-C).", "r²SCAN single point with band energies, 2 runs (10 atoms, 81 k-points): 6 s (bands at 1 k-point) and 10 s (bands at 56 k-points) on 4 vCPUs (AMD EPYC).", "r²SCAN single point with band energies (10 atoms, 81 k-points, bands at 197 k-points): 7 s on 16 vCPUs (AMD EPYC).", "Together these used 9.6 vCPU-minutes."]}}